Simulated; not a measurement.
{"formula": "CaMg2N2", "space_group": "P-3m1", "property": "surface energy and band edges", "of": {"face": "(0 0 0 1)", "termination": "Mg, with N at 0.56 Å beneath it as cut"}, "method": {"name": "r²SCAN on a slab, with HSE06 for the band edges that are marked so", "program": "dft", "known_error": "In our tests on ten faces, ionisation energies were on average 0.4 eV off in HSE06 and 0.8 in r²SCAN, and up to 1.1 and 1.7 too low (MgO), and seven faces' affinities 0.3 and 0.4 eV off on average, and up to 0.9 and 1.2; the surface energy is untested."}, "notes": ["The band edges are the crystal's own, and leave out the face's states in the gap.", "The cut breaks 18.5 Mg–N (2.26 Å) bonds per nm², for the two new faces together.", "The slab is bare and stoichiometric. A learned potential (PET-OMat) chose its cut and starting positions, from which r²SCAN relaxed it, with its middle held. A reconstruction may have been missed.", "The remaining notes are on the crystal's structure and ground state.", "The gap in r²SCAN is typically 20 to 30% too narrow, by our tests."], "structure": {"cell": {"a": 3.53, "c": 6.056}, "sites": [["Ca", "1a", 0, 0, 0], ["Mg", "2d", "1/3", "2/3", 0.3598], ["N", "2d", "1/3", "2/3", 0.7331]], "relaxed_in": "r²SCAN", "starting_structure": "a calculated one from the Materials Project", "slab": {"atoms": 20, "thickness_A": 24.2, "surface_cell": {"a": 3.53, "b": 3.53, "gamma": 120.0}}}, "values": {"surface_energy_J_per_m2": 0.95, "ionisation_energy_eV": 3.16, "electron_affinity_eV": 0.39, "ionisation_energy_hse06_eV": 3.43, "electron_affinity_hse06_eV": 0.17, "gap_at_face_eV": 1.51, "empty_surface_states_below_conduction_bottom_eV": 1.26, "tensile_surface_stress_averaged_over_directions_N_per_m": 3.2, "outer_atoms_move_out_from_slab_middle_A": {"Mg": 0.0}}, "ground_state": {"method": "r²SCAN", "program": "dft", "energy_above_hull_meV_per_atom": 0, "magnetic_order": "none"}, "run_times": {"this_property": ["The learned potential PET-OMat, first guess at the structure, which DFT may not use (5 atoms): 9 s on 4 vCPUs (Intel Xeon).", "The learned potential PET-OMat, screening and relaxations of candidate slabs, 3 runs (at most 128 atoms): from 25 s (1 face) to 2.5 min (12 faces) on 16 vCPUs, summing to 3.5 min.", "r²SCAN relaxation in a fixed cell, 2 runs (25 k-points, cell with vacuum): 5 s (15 atoms, 4 steps) and 9 s (20 atoms, 2 steps) on 4 vCPUs (AMD EPYC).", "r²SCAN relaxation in a fixed cell, 6 runs (cell with vacuum): from 13 s (40 atoms, 15 k-points, 3 steps) to 52 s (90 atoms, 6 k-points, 5 steps) on 16 vCPUs (AMD EPYC), summing to 2.3 min.", "r²SCAN single point, 11 runs: from 3 s (5 atoms, 144 k-points) to 30 s (30 atoms, 18 k-points, cell with vacuum) on 4 vCPUs, summing to 2.3 min.", "r²SCAN single point, 5 runs (cell with vacuum): from 15 s (40 atoms, 18 k-points) to 42 s (60 atoms, 9 k-points) on 16 vCPUs, summing to 2.2 min.", "r²SCAN single point with band energies, 3 runs: from 4 s (5 atoms, 144 k-points, bands at 1 k-point) to 26 s (20 atoms, 36 k-points, bands at 19 k-points, cell with vacuum) on 4 vCPUs (AMD EPYC), summing to 36 s.", "r²SCAN single point with band energies, 3 runs (cell with vacuum): from 28 s (40 atoms, 18 k-points, bands at 31 k-points) to 79 s (90 atoms, 9 k-points, bands at 20 k-points) on 16 vCPUs (AMD EPYC), summing to 2.4 min.", "HSE06 single point with band energies (5 atoms, 196 k-points, bands at 2 k-points): 12 s on 16 vCPUs (Intel Xeon).", "HSE06 single point, 4 runs (cell with vacuum): from 28 s (15 atoms, 16 k-points) to 55 min (60 atoms, 4 k-points) on 16 vCPUs (AMD EPYC), summing to 63 min.", "Together these used 20 vCPU-hours.", "These runs were for 4 cuts of its faces together."]}}